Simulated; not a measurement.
{"formula": "Si2ON2", "space_group": "Cmc2_1", "property": "a dopant's or impurity's charge states, levels and formation energy", "of": {"defect": "Li on Si's site"}, "series": ["Guests on Si's site in Si2ON2 (Cmc2_1)", "Li on Si's site in different crystals"], "results": {"r²SCAN": {"method": {"name": "r²SCAN supercell at one k-point, searched from several starting structures in PBEsol, corrected for its size, and set against HSE06's band edges, with the energies of the states that are stable or nearly so from a larger supercell of 160 atoms", "program": "VASP 6.6.1 for the supercells and the alignment of the band edges, and our DFT code for the host's permittivities, gap in HSE06 and competing phases, with our own scripts for the search, the relaxations and the size correction", "known_error": "As it's run here, against 16 measured levels of s and p elements on a site (12 in Si or Ge), this method was 0.09 eV off on average, or 7% of the gap (34% at worst), where guessing mid-gap is 31% off. That passed our mark. It gave no value for 2 more. The tests of the method as it's run here weren't blind: the calculation, and our rules for which values count, were refined after results on those cases had been seen, though nothing was fitted to them. Localised holes have come out as much as 0.8 eV too deep, which for Zn in Ga₂O₃ was 108% of the measured depth. Formation energies were checked only for 8 interstitial 3d metals in Si, and were 0.43 eV (16%) from measured ones on average, and mostly too low.", "formation_energies": "They are VASP's, all lowered by 0.08 eV, which is our DFT code's difference from it on single points at a charge of −3, each with its own elements. That is because VASP's PAW files here are lighter."}, "values": {"host_band_gap_in_HSE06_eV": 6.62, "stable_charges": [3, 1, 0, -1, -2, -3], "transition_levels": [{"charges": "+3/+1", "above_valence_band_eV": 0.63, "below_conduction_band_eV": 5.99}, {"charges": "+1/0", "above_valence_band_eV": 1.51, "below_conduction_band_eV": 5.1}, {"charges": "0/-1", "above_valence_band_eV": 1.71, "below_conduction_band_eV": 4.9}, {"charges": "-1/-2", "above_valence_band_eV": null, "below_conduction_band_eV": null}, {"charges": "-2/-3", "rests_on": "the carrier's orbital in the distorted cell without it, which avoids self-interaction", "above_valence_band_eV": 3.55, "below_conduction_band_eV": 3.07, "kind": "hole localised at the defect"}], "formation_energy_with_fermi_level_at_valence_band_top_eV": {"+3": 5.79, "+2": 7.35, "+1": 7.05, "0": 8.56, "-1": 10.27, "-2": 12.2, "-3": 15.74}, "formation_energy_with_fermi_level_in_mid_gap_eV": 5.58, "growth_for_these_energies": {"favours_the_defect": "most", "chemical_potentials_from_elements_at_0_K_eV": {"Li": -1.67, "Si": -1.6}, "in_equilibrium_with": ["N₂ gas at 1000 K and 1 bar", "solid LiSiON from the Materials Project"]}, "unpaired_electrons": {"+3": 0, "+1": 0, "0": 3, "-1": 2, "-2": 1, "-3": 0}, "capture_of_a_carrier": {"charge_before": -2, "captures": "electron", "zero_phonon_line_eV": 3.07, "relaxation_energy_eV": 0.98, "mean_phonon_energy_meV": 100, "huang_rhys_factor": 9.9, "classical_barrier_to_nonradiative_capture_eV": 1.11, "emission_peak_if_radiative_eV": 2.09, "emission_width_at_300_K_eV": 0.75}}, "bader_charges": {"method": "Bader's partition of r²SCAN's density in our DFT code, on VASP's structures and spins, in units of e. They are usually much smaller than formal charges.", "by_the_cell's_charge": {"+3": {"guest": 0.91, "atom_that_it_replaces": 3.26, "nearest_neighbours": [{"element": "O", "count": 2, "mean_charge": -1.64, "in_the_perfect_crystal": -1.7}]}, "+1": {"guest": 0.9, "atom_that_it_replaces": 3.26, "nearest_neighbours": [{"element": "O", "count": 2, "mean_charge": -1.65, "in_the_perfect_crystal": -1.7}, {"element": "N", "count": 1, "mean_charge": -2.39, "in_the_perfect_crystal": -2.41}]}, "0": {"guest": 0.87, "atom_that_it_replaces": 3.26, "nearest_neighbours": [{"element": "O", "count": 1, "mean_charge": -1.56, "in_the_perfect_crystal": -1.7}, {"element": "N", "count": 3, "mean_charge": -1.74, "in_the_perfect_crystal": -2.41}]}, "−1": {"guest": 0.87, "atom_that_it_replaces": 3.26, "nearest_neighbours": [{"element": "O", "count": 1, "mean_charge": -1.6, "in_the_perfect_crystal": -1.7}, {"element": "N", "count": 3, "mean_charge": -1.94, "in_the_perfect_crystal": -2.41}]}, "−3": {"guest": 0.87, "atom_that_it_replaces": 3.26, "nearest_neighbours": [{"element": "O", "count": 1, "mean_charge": -1.64, "in_the_perfect_crystal": -1.7}, {"element": "N", "count": 3, "mean_charge": -2.37, "in_the_perfect_crystal": -2.41}]}}}, "second_code": {"method": "Our DFT code repeated the stable states in r²SCAN as single points on VASP's structures and spins, with its own PAW files and its own energies of the elements. It then searched each for a lower electronic state, with the spin free and the atoms held. The structures, the band edges, any change in a larger supercell and any hydrogen-like estimate are taken from the first calculation, so those aren't checked. For a localised carrier only the closed shell at its structure was repeated, since its energy is taken from that.", "levels_above_valence_band": {"(+3/+1)": {"VASP_eV": 0.63, "dft_eV": 0.68, "difference_as_percent_of_the_gap": 0.8}, "(+1/0)": {"VASP_eV": 1.51, "dft_eV": 1.57, "difference_as_percent_of_the_gap": 1.0}, "(0/−1)": {"VASP_eV": 1.71, "dft_eV": 1.68, "difference_as_percent_of_the_gap": -0.4}, "(−2/−3)": {"VASP_eV": 3.55, "dft_eV": 3.52, "difference_as_percent_of_the_gap": -0.4}}, "formation_energy_from_the_elements_in_mid_gap": {"VASP_eV": 5.59, "dft_eV": 5.51, "difference_as_percent": -1.4}, "search_by_charge": {"+3": "It found no state more than 0.05 eV lower.", "+1": "It found no state more than 0.05 eV lower.", "0": "It found no state more than 0.05 eV lower.", "−1": "It found no state more than 0.05 eV lower.", "−3": "It found no state more than 0.05 eV lower."}}, "g0w0": {"method": "Our DFT code ran G₀W₀ from r²SCAN, without spin–orbit coupling, on the host's own cell, with a k-mesh of 3×3×3, and on the defect's closed shells, with the supercell's 80 sites and one k-point. A closed shell's quasiparticle gives the level with the atoms held, and our own code corrects that for the cell's size, taking its charge as a point. VASP's energy of the relaxation that follows is added where an electron leaves, and subtracted where one arrives. A level that takes several electrons at once is the mean of its steps. These levels weren't converged in the cell's size or checked against measurements, and a d or f level can depend strongly on the functional from which G₀W₀ starts.", "host's_gap_eV": 7.62, "levels": {"(+3/+1)": {"r²SCAN's_level_as_percent_of_HSE06's_gap": 10, "G₀W₀'s_level_above_its_valence_band_eV": 1.0, "as_percent_of_its_gap": 13, "steps": [{"from_charge": 3, "to_charge": 2, "G₀W₀'s_level_with_the_atoms_held_eV": 3.0, "r²SCAN's_relaxation_energy_in_the_first_supercell_eV": 1.01, "change_in_a_larger_supercell_eV": 0.09}, {"from_charge": 1, "to_charge": 2, "G₀W₀'s_level_with_the_atoms_held_eV": 0.1, "r²SCAN's_relaxation_energy_in_the_first_supercell_eV": 0.1, "change_in_a_larger_supercell_eV": -0.27}]}}}}, "HSE06": {"method": {"name": "HSE06 supercell at one k-point, with the atoms relaxed from where r²SCAN left them after a search in PBEsol, and corrected for its size, with r²SCAN's changes of energy in a larger supercell of 160 atoms", "program": "Our DFT code, after the semilocal runs in VASP 6.6.1, with our own scripts for the search, the relaxations and the size correction", "known_error": "As it's run here, against 18 measured levels of s and p elements on a site (13 in Si or Ge), this method was 0.08 eV off on average, or 9% of the gap (36% at worst), and mostly too high, where guessing mid-gap is 32% off. That passed our mark. The tests of the method as it's run here weren't blind: the calculation, and our rules for which values count, were refined after results on those cases had been seen, though nothing was fitted to them. It usually binds a localised hole less deeply than the study in r²SCAN does."}, "values": {"host_band_gap_eV": 6.6, "stable_charges": [3, 1, -1, -2, -3], "transition_levels": [{"charges": "+3/+1", "above_valence_band_eV": 0.63, "below_conduction_band_eV": 5.97}, {"charges": "+1/-1", "above_valence_band_eV": 1.77, "below_conduction_band_eV": 4.83}, {"charges": "-1/-2", "above_valence_band_eV": 2.28, "below_conduction_band_eV": 4.32}, {"charges": "-2/-3", "above_valence_band_eV": 2.88, "below_conduction_band_eV": 3.72}], "capture_of_a_carrier": {"charge_before": -2, "captures": "electron", "zero_phonon_line_eV": 3.72, "relaxation_energy_eV": 1.12, "mean_phonon_energy_meV": 101, "huang_rhys_factor": 11.1, "classical_barrier_to_nonradiative_capture_eV": 1.5, "emission_peak_if_radiative_eV": 2.6, "emission_width_at_300_K_eV": 0.81}}}, "DD-RSH-CAM": {"method": {"name": "DD-RSH-CAM supercell at one k-point, with the atoms relaxed from where r²SCAN left them after a search in PBEsol, and from its own state with a further hole, and corrected for its size, with r²SCAN's changes of energy in a larger supercell of 160 atoms", "program": "Our DFT code, after the semilocal runs in VASP 6.6.1, with our own scripts for the search, the relaxations and the size correction", "known_error": "As it's run here, against 16 measured levels of s and p elements on a site (13 in Si or Ge), this method was 0.10 eV off on average, or 10% of the gap (42% at worst), and mostly too high, where guessing mid-gap is 31% off. That passed our mark. It gave no value for 2 more. The tests of the method as it's run here weren't blind: the calculation, and our rules for which values count, were refined after results on those cases had been seen, though nothing was fitted to them. Localised holes have come out over 1 eV too deep, which for Li in MgO is over 150% of the measured depth."}, "values": {"host_band_gap_eV": 8.13, "stable_charges": [3, 1, 0, -1, -2, -3], "transition_levels": [{"charges": "+3/+1", "above_valence_band_eV": 1.65, "below_conduction_band_eV": 6.48}, {"charges": "+1/0", "above_valence_band_eV": 2.1, "below_conduction_band_eV": 6.03}, {"charges": "0/-1", "above_valence_band_eV": 2.78, "below_conduction_band_eV": 5.35}, {"charges": "-1/-2", "above_valence_band_eV": 3.48, "below_conduction_band_eV": 4.65}, {"charges": "-2/-3", "above_valence_band_eV": 4.09, "below_conduction_band_eV": 4.04}], "capture_of_a_carrier": {"charge_before": -2, "captures": "electron", "zero_phonon_line_eV": 4.04, "relaxation_energy_eV": 1.19, "mean_phonon_energy_meV": 105, "huang_rhys_factor": 11.3, "classical_barrier_to_nonradiative_capture_eV": 1.72, "emission_peak_if_radiative_eV": 2.85, "emission_width_at_300_K_eV": 0.84}}}}, "agreement": "The functionals r²SCAN, HSE06 and DD-RSH-CAM agree that this defect can turn positive (a donor level) or negative (an acceptor level), but not on its charges: in r²SCAN and DD-RSH-CAM it is stable at a charge of +3, +1, 0, −1, −2 and −3; in HSE06 at +3, +1, −1, −2 and −3. A level counts here however deep it is, and needn't dope the crystal. Of the levels that can be compared, (+3/+1) differs most: r²SCAN, HSE06 and DD-RSH-CAM put it 10%, 10% and 20% of the way up their gaps, and differ by 10% of the gap. Levels that aren't settled in r²SCAN are left out of this comparison, and may differ more. These results aren't independent: the hybrids start from r²SCAN's structures and spins, from each other's, or from their own with a further hole, and try no other charge, and r²SCAN takes HSE06's band edges.", "formation_energy_from_the_elements_in_mid_gap": {"about": "The guest comes from its element at 0 K, and any atom that it replaces returns to its own, so no compound limits their chemical potentials. The Fermi level is in the middle of HSE06's gap, and each method has its own lowest charge there. The elements have r²SCAN's structures and magnetic orders in each method, but for weak moments and moves worth under 0.05 eV, and any change that r²SCAN found in a larger supercell is added in each, unless the notes on HSE06 say otherwise. Unless it's noted otherwise, the r²SCAN and rev-vdW-DF2 values are VASP's, shifted by our DFT code's difference from it on single points in r²SCAN. The HSE06 value comes from the same code and supercells as its levels, with no dispersion forces. The rev-vdW-DF2 value comes from single points in VASP on r²SCAN's structures and spins, at each charge within 0.5 eV of the lowest in r²SCAN. HSE06's and rev-vdW-DF2's formation energies haven't been checked against measurements. The charge in mid-gap is −2 in r²SCAN, −3 in HSE06.", "r²SCAN": {"program": "VASP, shifted towards our DFT code", "charge": -2, "energy_eV": 5.51}, "HSE06": {"program": "our DFT code", "charge": -3, "energy_eV": 5.76, "by_charge_with_fermi_level_at_valence_band_top_eV": {"+3": 5.71, "+1": 6.96, "−1": 10.5, "−2": 12.78, "−3": 15.66}}, "rev-vdW-DF2": {"no_value": "In r²SCAN the state in mid-gap has a localised carrier that this functional isn't expected to hold, so it wasn't run."}, "agreement": {"on_the_sign": "they agree", "spread_eV": 0.25, "spread_as_percent_of_the_mean_size": 4}}, "explaining_quantities": {"about": "These are for the first supercell, and the charges that came out stable, except those whose energy is only an estimate. Each functional relaxes from the last one's structure, and stops once it's predicted to gain under 8 meV more (16 in r²SCAN, after its first step), so distances may be a few hundredths of an Å off its own minimum, or still the last one's. One k-point can split bonds that should be equal, by as much as 6% for a soft centre in a narrow gap, and so a splitting of that size doesn't show a real distortion. A guest's move off its site may be false too. Orbitals are Kohn–Sham ones at the supercell's one k-point, which misses the band edges, and count from that functional's own valence-band top with no correction for the cell's charge, so they aren't transition levels. The nearest atoms needn't all be bonded.", "host_band_edges_on_r²SCAN's_structure_with_the_mean_potentials_aligned": {"r²SCAN": {"valence_band_top_eV": 0.0, "conduction_band_bottom_eV": 5.63}, "HSE06": {"valence_band_top_eV": -0.72, "conduction_band_bottom_eV": 5.9}}, "host_static_permittivity_in_r²SCAN_principal_values": [5.4, 6.1, 6.5], "r²SCAN": {"moments_and_shares": "within VASP's atomic spheres", "nearest_atoms_of_the_replaced_atom_Å": {"O": [1.62], "N": [1.72, 1.72, 1.73]}, "by_charge": {"+3": {"nearest_atoms_Å": {"O": [1.79, 2.15], "N": [2.31, 2.61]}, "guest_off_its_site_Å": 2.57, "largest_move_of_a_host_atom_Å": 1.79, "the_cell's_moment_μB": 0, "highest_filled_orbital": {"eV": 0.53, "percent_on_the_guest": 0}, "lowest_empty_orbital": {"eV": 2.48, "percent_on_the_guest": 0}}, "+1": {"nearest_atoms_Å": {"O": [1.8, 2.01], "N": [2.19], "Si": [2.74]}, "guest_off_its_site_Å": 2.5, "largest_move_of_a_host_atom_Å": 1.84, "the_cell's_moment_μB": 0, "highest_filled_orbital": {"eV": 0.41, "percent_on_the_guest": 0}, "lowest_empty_orbital": {"eV": 2.45, "percent_on_the_guest": 0}}, "0": {"nearest_atoms_Å": {"O": [1.73], "N": [1.88, 1.91, 1.91]}, "guest_off_its_site_Å": 0.11, "largest_move_of_a_host_atom_Å": 0.32, "the_cell's_moment_μB": 3, "moment_on_the_guest_μB": -0.01, "highest_filled_orbital": {"eV": 0.38, "percent_on_the_guest": 2}, "lowest_empty_orbital": {"eV": 1.0, "percent_on_the_guest": 0}}, "-1": {"nearest_atoms_Å": {"O": [1.72], "N": [1.88, 1.91, 1.96]}, "guest_off_its_site_Å": 0.2, "largest_move_of_a_host_atom_Å": 0.38, "the_cell's_moment_μB": 2, "moment_on_the_guest_μB": -0.01, "highest_filled_orbital": {"eV": 0.73, "percent_on_the_guest": 1}, "lowest_empty_orbital": {"eV": 1.06, "percent_on_the_guest": 0}}, "-2": {"nearest_atoms_Å": {"O": [1.74], "N": [1.89, 1.91, 2.03]}, "guest_off_its_site_Å": 0.24, "largest_move_of_a_host_atom_Å": 0.42, "percent_of_the_trapped_carrier_on_the_guest": 1}, "-3": {"nearest_atoms_Å": {"O": [1.78], "N": [1.91, 1.93, 1.93]}, "guest_off_its_site_Å": 0.11, "largest_move_of_a_host_atom_Å": 0.4, "the_cell's_moment_μB": 0, "highest_filled_orbital": {"eV": 1.12, "percent_on_the_guest": 1}, "lowest_empty_orbital": {"eV": 6.32, "percent_on_the_guest": 0}}}}, "HSE06": {"moments_and_shares": "Hirshfeld's and Voronoi's, in our DFT code", "nearest_atoms_of_the_replaced_atom_Å": {"O": [1.62], "N": [1.72, 1.72, 1.73]}, "by_charge": {"+3": {"nearest_atoms_Å": {"O": [1.78, 2.18], "N": [2.34, 2.63]}, "guest_off_its_site_Å": 2.56, "largest_move_of_a_host_atom_Å": 1.81, "the_cell's_moment_μB": 0, "highest_filled_orbital": {"eV": 0.53, "percent_on_the_guest": 1}, "lowest_empty_orbital": {"eV": 3.69, "percent_on_the_guest": 0}}, "+1": {"nearest_atoms_Å": {"O": [1.76, 1.99], "N": [2.2], "Si": [2.74]}, "guest_off_its_site_Å": 2.51, "largest_move_of_a_host_atom_Å": 1.85, "the_cell's_moment_μB": 0, "highest_filled_orbital": {"eV": 0.34, "percent_on_the_guest": 1}, "lowest_empty_orbital": {"eV": 3.63, "percent_on_the_guest": 0}}, "-1": {"nearest_atoms_Å": {"O": [1.71], "N": [1.88, 1.93, 1.97]}, "guest_off_its_site_Å": 0.22, "largest_move_of_a_host_atom_Å": 0.36, "the_cell's_moment_μB": 2, "moment_on_the_guest_μB": 0.02, "highest_filled_orbital": {"eV": 0.66, "percent_on_the_guest": 2}, "lowest_empty_orbital": {"eV": 2.21, "percent_on_the_guest": 1}}, "-2": {"nearest_atoms_Å": {"O": [1.73], "N": [1.89, 1.9, 1.98]}, "guest_off_its_site_Å": 0.2, "largest_move_of_a_host_atom_Å": 0.35, "the_cell's_moment_μB": 1, "moment_on_the_guest_μB": 0.01, "highest_filled_orbital": {"eV": 0.91, "percent_on_the_guest": 1}, "lowest_empty_orbital": {"eV": 2.38, "percent_on_the_guest": 1}}, "-3": {"nearest_atoms_Å": {"O": [1.78], "N": [1.91, 1.93, 1.93]}, "guest_off_its_site_Å": 0.12, "largest_move_of_a_host_atom_Å": 0.39, "the_cell's_moment_μB": 0, "highest_filled_orbital": {"eV": 1.07, "percent_on_the_guest": 1}, "lowest_empty_orbital": {"eV": 7.27, "percent_on_the_guest": 0}}}}, "DD-RSH-CAM": {"moments_and_shares": "Hirshfeld's and Voronoi's, in our DFT code", "nearest_atoms_of_the_replaced_atom_Å": {"O": [1.61], "N": [1.72, 1.72, 1.73]}, "by_charge": {"+3": {"nearest_atoms_Å": {"O": [1.74, 2.28], "N": [2.32, 2.74]}, "guest_off_its_site_Å": 2.5, "largest_move_of_a_host_atom_Å": 1.82, "the_cell's_moment_μB": 0, "highest_filled_orbital": {"eV": 0.42, "percent_on_the_guest": 1}, "lowest_empty_orbital": {"eV": 5.62, "percent_on_the_guest": 0}}, "+1": {"nearest_atoms_Å": {"O": [1.74, 2.04], "N": [2.2], "Si": [2.75]}, "guest_off_its_site_Å": 2.49, "largest_move_of_a_host_atom_Å": 1.87, "the_cell's_moment_μB": 0, "highest_filled_orbital": {"eV": 0.29, "percent_on_the_guest": 0}, "lowest_empty_orbital": {"eV": 5.53, "percent_on_the_guest": 0}}, "0": {"nearest_atoms_Å": {"O": [1.7], "N": [1.89, 1.92, 1.92]}, "guest_off_its_site_Å": 0.13, "largest_move_of_a_host_atom_Å": 0.3, "the_cell's_moment_μB": 3, "moment_on_the_guest_μB": 0.04, "highest_filled_orbital": {"eV": 0.26, "percent_on_the_guest": 2}, "lowest_empty_orbital": {"eV": 4.19, "percent_on_the_guest": 2}}, "-1": {"nearest_atoms_Å": {"O": [1.7], "N": [1.87, 1.94, 1.98]}, "guest_off_its_site_Å": 0.2, "largest_move_of_a_host_atom_Å": 0.33, "the_cell's_moment_μB": 2, "moment_on_the_guest_μB": 0.02, "highest_filled_orbital": {"eV": 0.76, "percent_on_the_guest": 2}, "lowest_empty_orbital": {"eV": 4.35, "percent_on_the_guest": 1}}, "-2": {"nearest_atoms_Å": {"O": [1.73], "N": [1.89, 1.89, 1.99]}, "guest_off_its_site_Å": 0.19, "largest_move_of_a_host_atom_Å": 0.35, "the_cell's_moment_μB": 1, "moment_on_the_guest_μB": 0.01, "highest_filled_orbital": {"eV": 1.01, "percent_on_the_guest": 1}, "lowest_empty_orbital": {"eV": 4.6, "percent_on_the_guest": 1}}, "-3": {"nearest_atoms_Å": {"O": [1.76], "N": [1.92, 1.93, 1.93]}, "guest_off_its_site_Å": 0.11, "largest_move_of_a_host_atom_Å": 0.38, "the_cell's_moment_μB": 0, "highest_filled_orbital": {"eV": 1.18, "percent_on_the_guest": 1}, "lowest_empty_orbital": {"eV": 8.84, "percent_on_the_guest": 0}}}}}, "structure": {"host": {"relaxed_in": "r²SCAN", "relaxed_by": "our DFT code", "cell": {"a": 8.885, "b": 5.501, "c": 4.856}, "sites": [["Si", "8b", 0.1768, 0.1507, 0], ["O", "4a", 0, 0.2111, 0.0515], ["N", "8b", 0.2182, 0.1241, 0.6551]], "starting_structure": "a measured one from the Crystallography Open Database"}, "defect_in_r²SCAN": {"supercell_vectors_Å": [[8.885, -5.501, 0.0], [-8.885, -5.501, 0.0], [0.0, -5.501, -9.712]], "the_16_nearest_atoms_from_the_guest_by_charge_Å": {"+3": [["O", -0.4, -1.6, 0.69], ["O", -0.45, 1.28, -1.67], ["N", 1.96, 0.27, -1.19], ["N", 1.51, 1.76, 1.19], ["Si", 1.09, 1.49, -2.07], ["Si", -1.87, -2.15, 0.4], ["Si", 2.63, 1.32, -0.03], ["N", -2.3, 1.75, 1.11], ["N", 1.72, -2.55, 0.33], ["N", -2.91, 0.36, -1.3], ["Si", -2.04, 1.62, -2.05], ["Si", -3.27, 0.5, 0.38], ["N", 1.78, -2.63, -0.99], ["O", -0.38, 1.27, 3.06], ["N", -2.99, -1.01, 1.12], ["Si", 2.5, -1.2, -1.91]], "+1": [["O", -0.37, -1.43, 1.02], ["O", -0.3, 1.44, -1.36], ["N", 2.03, 0.45, -0.68], ["Si", 1.29, 1.79, -1.62], ["Si", -1.85, -1.96, 0.78], ["Si", 2.59, 0.68, 1.03], ["N", -2.78, 0.58, -0.9], ["N", 1.78, -2.33, 0.65], ["N", 1.61, 1.99, 1.61], ["N", 1.87, -2.39, -0.67], ["Si", -1.88, 1.84, -1.66], ["Si", 2.59, -0.93, -1.54], ["N", -2.23, -2.15, -0.91], ["N", -2.23, 1.97, 1.52], ["Si", -3.18, 0.73, 0.78], ["N", -2.93, -0.79, 1.52]], "0": [["O", -1.59, 0.39, 0.57], ["N", 0.56, -0.24, -1.77], ["N", 1.21, 1.24, 0.82], ["N", 0.49, -1.66, 0.82], ["Si", 0.07, -1.7, 2.47], ["Si", 0.09, -1.76, -2.44], ["Si", 1.44, 1.07, -2.43], ["Si", -3.04, 0.01, 0.1], ["Si", 1.42, 1.04, 2.5], ["Si", 1.42, 2.73, 0.0], ["Si", 1.4, -2.86, 0.02], ["N", 1.0, 2.54, -1.66], ["N", 0.49, -0.2, 3.22], ["O", -1.47, -2.0, -2.15], ["N", 1.01, -2.98, -1.65], ["O", -1.49, -2.03, 2.7]], "-1": [["O", -1.6, 0.33, 0.56], ["N", 1.28, 1.14, 0.78], ["N", 0.57, -0.3, -1.79], ["N", 0.52, -1.73, 0.77], ["Si", 1.48, 2.59, 0.01], ["Si", 1.5, 0.96, 2.4], ["Si", 1.48, 0.98, -2.44], ["Si", 0.14, -1.76, 2.45], ["Si", -3.02, -0.08, 0.08], ["Si", 0.16, -1.82, -2.45], ["N", 1.08, 2.47, -1.69], ["N", 0.57, -0.28, 3.19], ["Si", 1.45, -2.93, 0.0], ["O", -1.42, -2.1, -2.19], ["N", 1.07, -3.05, -1.67], ["O", -1.43, -2.1, 2.68]], "-2": [["O", -1.6, 0.41, 0.57], ["N", 0.49, -0.33, -1.79], ["N", 1.36, 1.07, 0.81], ["N", 0.47, -1.8, 0.81], ["Si", 1.42, 0.86, -2.37], ["Si", 1.5, 2.52, 0.05], ["Si", -2.99, -0.09, 0.1], ["Si", 0.16, -1.8, -2.4], ["Si", 1.52, 0.92, 2.42], ["Si", 0.17, -1.81, 2.48], ["N", 1.1, 2.42, -1.64], ["Si", 1.44, -2.95, 0.01], ["N", 0.6, -0.34, 3.22], ["O", -1.42, -2.23, -2.18], ["N", 1.06, -3.11, -1.64], ["N", -3.35, -0.31, -1.61]], "-3": [["O", -1.63, 0.54, 0.48], ["N", 0.39, -0.22, -1.86], ["N", 1.32, 1.18, 0.75], ["N", 0.31, -1.75, 0.75], ["Si", 0.07, -1.72, 2.36], ["Si", 1.35, 0.97, -2.42], ["Si", 1.45, 1.0, 2.37], ["Si", 0.1, -1.71, -2.43], ["Si", 1.45, 2.63, 0.0], ["Si", -3.02, 0.01, 0.06], ["Si", 1.3, -2.81, 0.0], ["N", 0.52, -0.24, 3.16], ["N", 1.04, 2.53, -1.7], ["O", -1.48, -2.14, -2.26], ["N", 1.01, -3.0, -1.7], ["O", -1.5, -1.99, 2.81]]}}}, "notes": {"on all the methods": ["Charges from +3 to −3 were calculated, in a supercell of 80 atoms whose images lie 10.4 Å apart. There, at one mean-value k-point, away from Γ, VASP relaxed 106 defect structures with PBEsol, and then, with r²SCAN, the best at each charge that the defect held. A relaxation stops, often at its first step in the second functional, once it is predicted to gain under 4 meV more in the first or 8 meV in the second (16 after its first step), and that gain is counted. One that runs out of steps may have up to 50 meV left. The size correction (after Kumagai and Oba) uses a static permittivity of 5.4 to 6.5 by axis. Of the structures in PBEsol, 36 began from random distortions, at charges of +3, +1, 0, −1 and −3. Where PBEsol left other forms near the best there, the lowest few were relaxed in r²SCAN too. Last, seven in PBEsol began from the best structure of a nearby charge. That stage found no clearly lower state that is counted. Since the first supercell's size can decide between close structures, two more of them, at a charge of +3, were relaxed in r²SCAN in a larger one too. So was one that came of relaxing a winner's structure at a nearby charge in the first supercell, at a charge of +1. For the charge +3 such a structure lies 0.12 eV (2% of HSE06's gap) below the earlier choice there, and 0.19 eV below it in the first supercell. It takes that one's place in both cells. For the charge +1 such a structure lies 0.19 eV (3% of HSE06's gap) below the earlier choice there, and about level with it in the first supercell. It began from a structure that had won at +3, and takes the earlier one's place in both cells. A structure that was replaced didn't go on to the hybrids, in which it could be the lower.", "Only the nearest neighbours are listed, so longer bonds may be left out.", "Every value leaves out spin–orbit coupling, which in r²SCAN hardly changes the host's gap.", "The host was relaxed with its symmetry kept. On a coarser k-mesh that both codes took, VASP's gap with the supercell's PAW files differs from our DFT code's in HSE06 by +0.005 eV (+0.1%), and in DD-RSH-CAM by +0.015 eV (+0.2%).", "DD-RSH-CAM's share of exact exchange comes from the electronic permittivity in r²SCAN, and wasn't made self-consistent. Fitted to the screening in the random-phase approximation on r²SCAN's bands, its inverse range is 1.41 Å⁻¹.", "The search can still miss a lower structure. In 91 settled defects of a random sample, twelve further random starting structures at each charge that they held lowered the least energy at some Fermi level by over 0.1 eV in 11, in r²SCAN's first supercell. The median of those falls was 0.4 eV (17% of the gap), and the largest 1.9 eV. Counting unstable charges too, 27 of 424 states fell by over 0.1 eV. This record's values include no such further random structures.", "To scale any error here, 0.1 eV is 1.5% of this crystal's gap in HSE06. The tests and other runs of ours that the methods' notes cite mostly used earlier builds of the programs."], "on r²SCAN": ["Aligned by the mean electrostatic potential, HSE06's valence-band top lies 0.72 eV below r²SCAN's, and its conduction-band bottom 0.27 eV above r²SCAN's, whose gap is 5.63 eV with the supercell's settings. Unless it is said below, a deep level stays put while those edges move, so its depth changes by that edge's shift.", "With r²SCAN, VASP also relaxed the states that are stable or nearly so in a larger supercell, of 160 atoms whose images lie 13.2 Å apart, and corrected them likewise. That changed their energies by +0.08 eV at +3, +0.16 eV at +2, −0.11 eV at +1, −0.06 eV at 0, −0.11 eV at −1, −0.12 eV at −2 with the hole trapped, −0.11 eV at −2 with the hole trapped in another way and −0.25 eV at −3. The results include those changes, while the structures are the first cell's. Any other charge takes the change of the nearest one that was repeated without a trapped carrier, or of that one's earlier structure where the larger cell chose another. Counting from the valence-band top, and with the structures that the larger cell chose, the first cell alone gave (+3/+1) at 0.72 eV; (+1/0) at 1.46 eV; (0/−1) at 1.76 eV; (−1/−2) unsettled at 1.94 eV; (−2/−3) at 3.67 eV. A still larger cell might move (−2/−3) and the formation energy by up to as much again, either way.", "The level (+3/+1) takes more than one electron at once (negative U), and there the charge +2 lies 0.93 eV higher. The level (−1/−2) isn't settled, since if the localised hole comes out too deep, it comes out too near the valence band. The crossing (−1/−3) doesn't depend on that, and lies 2.74 eV above the valence-band top. At the level (−2/−3) the hole is localised on a single N (one with 1 Li and 2 Si neighbours). Its energy is taken from the orbital that it empties, in the distorted cell with that orbital filled, since r²SCAN would spread it out, and moves with the valence-band top from r²SCAN to HSE06.", "At a charge of −3, it has 1 O at 1.78 Å and 3 N at 1.92 Å, where Si had 1 O at 1.62 Å and 3 N at 1.72 Å. At a charge of −1, with two unpaired electrons and 67% of the atoms' spin on two N, it has 1 O at 1.72 Å and 3 N at 1.88 to 1.96 Å, where Si had 1 O at 1.62 Å and 3 N at 1.72 Å. At a charge of 0, with three unpaired electrons and 72% of the atoms' spin on three N, it has 1 O at 1.73 Å and 3 N at 1.88 to 1.91 Å, where Si had 1 O at 1.62 Å and 3 N at 1.72 Å. At a charge of +1, it has 2 O at 1.80 to 2.01 Å and 1 N at 2.19 Å, where Si had 1 O at 1.62 Å and 3 N at 1.72 Å (of which 3 N are now 3.00 to 4.10 Å away), and lies 2.5 Å off the site, and one N atom has moved 1.8 Å towards the defect's site, and two N have formed a bond of 1.33 Å. At a charge of +3, it has 2 O at 1.79 to 2.15 Å, where Si had 1 O at 1.62 Å and 3 N at 1.72 Å (of which 3 N are now 3.09 to 4.18 Å away), and lies 2.6 Å off the site, and one N atom has moved 1.8 Å towards the defect's site, and two N have formed a bond of 1.32 Å. At a charge of −2 the defect has the localised hole. 76% of its orbital is on one N. The N's 2 bonds to Si, of 1.63 Å, lengthen by 0.07 Å, and its bond to Li, of 1.93 Å, lengthens by 0.10 Å.", "At a charge of −2 the defect can capture an electron from the conduction-band bottom, which frees 3.07 eV. The atoms then move, by 1.3 amu^½ Å in mass-weighted distance, and give 0.98 eV to phonons, so the emission peaks at 2.09 eV. That relaxation includes its change of −0.01 eV from the first supercell to the larger one in r²SCAN, since that cell changed the two charges' energies unequally. Of the first supercell's 0.99 eV, 0.30 eV is the correction for the cell's size, mostly for the ions' polarisation beyond it. The motion and its forces are only those within the cell. By the forces that set off that motion, the phonons' mean energy is 100 meV, and so the Huang–Rhys factor is 9.9. That makes the band 0.74 eV wide at half its height in the cold, and 0.75 eV at 300 K. The two states' parabolas cross 1.1 eV up, which is the classical barrier to capture without light. Any error in HSE06's gap passes into these energies. Stiff modes rule the phonons' mean energy, so the Huang–Rhys factor is a lower bound. The electron is taken from its band's edge, though by this method it first traps itself in this crystal, by perhaps 0.17 eV, which would lower the zero-phonon line by as much. In our tests of an earlier version of this method in GaN, emission peaks were 0.15 to 0.9 eV too low, or 4 to 26% of its gap.", "By this method a hole also traps itself in the perfect crystal, by 0.26 eV, so no more than the rest of its depth binds it to the defect.", "These numbers aren't settled, and are only for information. Counted from the valence-band top, the runs put the level (−1/−2) at 1.93 eV.", "N₂ and O₂ are taken as no richer than at 1000 K and 1 bar, and all else is at 0 K. With the Fermi level less than 1.37 eV below the conduction-band bottom its energy is below zero, so it would form until it had pushed the Fermi level back.", "The size correction reaches 3.5 eV in the first supercell, so the energy at a charge of +3 and −3 is less sure. The level (+3/+1) lies inside r²SCAN's own valence band, and would leave the gap if it moved with that edge to HSE06's. The charge −2 may not be stable, since its hole moves with a band edge that may lie far beyond HSE06's. The charges 0 and −1 are stable by 0.11 eV at most, which is within this method's error, so they may not all be stable. HSE06 often makes so wide a gap too narrow, by a few tenths of an eV or, in the widest, by over 2 eV, so levels may lie further from one edge or both than is given, and one just inside the true gap may be missed. The edges' error also passes into the formation energies of charged states, and of those with a shallow or localised carrier.", "The chemical potentials rest on energies at 0 K in r²SCAN, by our DFT code, of the elements, the host and any competing phases, each relaxed within its symmetry and searched for lower magnetic states in small cells. Those phases were picked from lists of known and predicted crystals by earlier calculations and learned potentials' estimates, so one may have been missed. Unmeasured cells that seem to be only the host with a little of the guest weren't counted.", "The formation energy depends only on the difference between the two chemical potentials, and other pairs may give the same.", "Between the charges +3 and +1 this Li's Bader charge changes by only 0.01 e, so the carriers that make that difference probably lie mostly on the host's atoms.", "Between the charges +1 and 0 this Li's Bader charge changes by only 0.03 e, so the carriers that make that difference probably lie mostly on the host's atoms.", "Between the charges 0 and −1 this Li's Bader charge changes by only 0.01 e, so the carriers that make that difference probably lie mostly on the host's atoms.", "Between the charges −1 and −3 this Li's Bader charge changes by only 0.01 e, so the carriers that make that difference probably lie mostly on the host's atoms.", "At a charge of +1 and +3 it has moved so far that it is really an interstitial beside a vacancy.", "This Li has no valence electron left to give once the defect's charge is −3, so at +1 and +3 the further holes are on the host's atoms."], "on HSE06": ["Our DFT code then relaxed the perfect cell and eight of the defect's structures in HSE06, on the same lattice. The perfect cell's atoms hardly moved. The valence-band top and the gap of 6.60 eV are HSE06's by our DFT code for the crystal's own cell, whose atoms were relaxed likewise, but on a k-mesh and with its symmetry kept. That narrowed the gap by 0.02 eV.", "At each structure's end our DFT code searched for a lower electronic state, with the net spin free. The atoms were held in that search, so it can miss a state that is lower only once they have moved. For the states that count it found none more than 0.03 eV lower.", "With r²SCAN, VASP also relaxed the states that are stable or nearly so in a larger supercell, of 160 atoms whose images lie 13.2 Å apart, and corrected them likewise. That changed their energies by +0.08 eV at +3, +0.16 eV at +2, −0.11 eV at +1, −0.06 eV at 0, −0.11 eV at −1, −0.12 eV at −2 and −0.25 eV at −3. HSE06 wasn't run in that cell, and its energies at those charges are given the same changes. A still larger cell might move a level by up to as much again, either way. Any other charge takes the change of the nearest one that was repeated without a trapped carrier, or of that one's earlier structure where the larger cell chose another. Where its own hole is spread and not trapped, that state takes the change of the one without it.", "As the Fermi level rises through the gap, the defect's charge goes from +3 to +1, then −1, then −2, then −3. (+3/+1) lies 0.63 eV above the valence-band top and 5.97 eV below the conduction-band bottom. It takes more than one electron at once (negative U), and there the charge +2 lies 1.02 eV higher. (+1/−1) lies 1.77 eV above the valence-band top and 4.83 eV below the conduction-band bottom. It takes more than one electron at once (negative U), and there the charge 0 lies 0.19 eV higher. (−1/−2) lies 2.28 eV above the valence-band top and 4.32 eV below the conduction-band bottom. (−2/−3) lies 2.88 eV above the valence-band top and 3.72 eV below the conduction-band bottom.", "Counting from the valence-band top, the study from r²SCAN's energies, in HSE06's gap of 6.62 eV on r²SCAN's structure, has (+3/+1) at 0.63 eV; (+1/0) at 1.51 eV; (0/−1) at 1.71 eV; (−1/−2) unsettled at 1.93 eV; (−2/−3) at 3.55 eV. That study's energy at a charge of −2 isn't plain r²SCAN's, whose self-interaction tends to spread a carrier. The trapped hole's energy is taken from its orbital, as calculated in the same structure without that carrier.", "At a charge of −3, it has 1 O at 1.78 Å and 3 N at 1.92 Å, where Si had 1 O at 1.62 Å and 3 N at 1.72 Å. At a charge of −2, with one unpaired electron and 70% of the atoms' spin on one N, it has 1 O at 1.73 Å and 3 N at 1.89 to 1.98 Å, where Si had 1 O at 1.62 Å and 3 N at 1.72 Å. At a charge of −1, with two unpaired electrons and 72% of the atoms' spin on two N, it has 1 O at 1.71 Å and 3 N at 1.88 to 1.97 Å, where Si had 1 O at 1.62 Å and 3 N at 1.72 Å. At a charge of +1, it has 2 O at 1.76 to 1.99 Å, where Si had 1 O at 1.62 Å and 3 N at 1.72 Å (of which 3 N are now 3.06 to 4.10 Å away), and lies 2.5 Å off the site, and one N atom has moved 1.9 Å off its site, and two N have formed a bond of 1.30 Å. At a charge of +3, it has 1 O at 1.78 Å, where Si had 1 O at 1.62 Å and 3 N at 1.72 Å (of which 3 N are now 3.12 to 4.16 Å away), and lies 2.6 Å off the site, and one N atom has moved 1.8 Å off its site, and two N have formed a bond of 1.31 Å.", "The defect's own relaxation in HSE06 gained 0.05 eV at +3, 0.03 eV at +2, 0.05 eV at +1, 0.04 eV at 0, 0.06 eV at −1, 0.25 eV at −2 and 0.01 eV at −3. With self-interaction taken out, the study in r²SCAN traps a hole 3.55 eV from the valence-band top, at a charge of −2. Methods can differ by half an eV or more on such a carrier, even on one structure.", "At a charge of −2 the defect can capture an electron from the conduction-band bottom, which frees 3.72 eV. The atoms then move, by 1.6 amu^½ Å in mass-weighted distance, and give 1.12 eV to phonons, so the emission peaks at 2.60 eV. Of that relaxation, 0.32 eV is the correction for the cell's size, mostly for the ions' polarisation beyond it. The motion and its forces are only those within the cell. By the forces that set off that motion, the phonons' mean energy is 101 meV, and so the Huang–Rhys factor is 11. That makes the band 0.79 eV wide at half its height in the cold, and 0.81 eV at 300 K. The two states' parabolas cross 1.5 eV up, which is the classical barrier to capture without light. Any error in HSE06's gap passes into these energies. Stiff modes rule the phonons' mean energy, so the Huang–Rhys factor is a lower bound. This hybrid's light, as it's calculated here, wasn't checked against measurement.", "HSE06 often makes so wide a gap too narrow, by a few tenths of an eV or, in the widest, by over 2 eV, so levels may lie further from one edge or both than is given, and one just inside the true gap may be missed.", "The search can miss holes that are trapped on separate anions, and the hybrid was given a further start for them only where its notes say so, on one choice of atoms. So a state with several holes may lie lower than any here, by some tenths of an eV or more, which would move or add levels on the valence band's side.", "At a charge of +1 and +3 it has moved so far that it is really an interstitial beside a vacancy.", "This Li has no valence electron left to give once the defect's charge is −3, so at +1 and +3 the further holes are on the host's atoms."], "on DD-RSH-CAM": ["Our DFT code then relaxed the perfect cell and nine of the defect's structures in DD-RSH-CAM, on the same lattice. The perfect cell's atoms moved by up to 0.09 Å, which gained 0.27 eV, and the defect's structures were given the same moves beforehand. The valence-band top and the gap of 8.13 eV are DD-RSH-CAM's by our DFT code for the crystal's own cell, whose atoms were relaxed likewise, but on a k-mesh and with its symmetry kept. That narrowed the gap by 0.09 eV. DD-RSH-CAM's share of exact exchange falls from 100% at short range to 31% at long range, which is the inverse of the crystal's electronic permittivity, and is half way between at 0.3 Å.", "At each structure's end our DFT code searched for a lower electronic state, with the net spin free. The atoms were held in that search, so it can miss a state that is lower only once they have moved. For the states that count it found none more than 0.03 eV lower.", "At a charge of +1 the defect was also relaxed from this hybrid's state at a charge of 0, with a further hole put on another N nearby, which gave no clearly lower state with that hole trapped.", "With r²SCAN, VASP also relaxed the states that are stable or nearly so in a larger supercell, of 160 atoms whose images lie 13.2 Å apart, and corrected them likewise. That changed their energies by +0.08 eV at +3, +0.16 eV at +2, −0.11 eV at +1, −0.06 eV at 0, −0.11 eV at −1, −0.12 eV at −2 and −0.25 eV at −3. DD-RSH-CAM wasn't run in that cell, and its energies at those charges are given the same changes. A still larger cell might move a level by up to as much again, either way. Any other charge takes the change of the nearest one that was repeated without a trapped carrier, or of that one's earlier structure where the larger cell chose another. Where its own hole is spread and not trapped, that state takes the change of the one without it.", "As the Fermi level rises through the gap, the defect's charge goes from +3 to +1, then 0, then −1, then −2, then −3. (+3/+1) lies 1.65 eV above the valence-band top and 6.48 eV below the conduction-band bottom. It takes more than one electron at once (negative U), and there the charge +2 lies 1.14 eV higher. (+1/0) lies 2.10 eV above the valence-band top and 6.03 eV below the conduction-band bottom. (0/−1) lies 2.78 eV above the valence-band top and 5.35 eV below the conduction-band bottom. (−1/−2) lies 3.48 eV above the valence-band top and 4.65 eV below the conduction-band bottom. (−2/−3) lies 4.09 eV above the valence-band top and 4.04 eV below the conduction-band bottom.", "Counting from the valence-band top, the study from r²SCAN's energies, in HSE06's gap of 6.6 eV, has (+3/+1) at 0.63 eV; (+1/0) at 1.51 eV; (0/−1) at 1.71 eV; (−1/−2) unsettled at 1.93 eV; (−2/−3) at 3.55 eV. That puts (+3/+1) 5.99 eV, (+1/0) 5.10 eV, (0/−1) 4.90 eV and (−2/−3) 3.07 eV below HSE06's conduction-band bottom. That study's energy at a charge of −2 isn't plain r²SCAN's, whose self-interaction tends to spread a carrier. The trapped hole's energy is taken from its orbital, as calculated in the same structure without that carrier.", "At a charge of −3, it has 1 O at 1.76 Å and 3 N at 1.93 Å, where Si had 1 O at 1.61 Å and 3 N at 1.72 Å. At a charge of −2, with one unpaired electron and 76% of the atoms' spin on one N, it has 1 O at 1.73 Å and 3 N at 1.89 to 1.99 Å, where Si had 1 O at 1.61 Å and 3 N at 1.72 Å. At a charge of −1, with two unpaired electrons and 76% of the atoms' spin on two N, it has 1 O at 1.70 Å and 3 N at 1.87 to 1.98 Å, where Si had 1 O at 1.61 Å and 3 N at 1.72 Å. At a charge of 0, with three unpaired electrons and 77% of the atoms' spin on three N, it has 1 O at 1.70 Å and 3 N at 1.89 to 1.92 Å, where Si had 1 O at 1.61 Å and 3 N at 1.72 Å. At a charge of +1, it has 2 O at 1.74 to 2.04 Å, where Si had 1 O at 1.61 Å and 3 N at 1.72 Å (of which 3 N are now 3.04 to 4.07 Å away), and lies 2.5 Å off the site, and one N atom has moved 1.9 Å off its site, and two N have formed a bond of 1.30 Å.", "The defect's own relaxation in DD-RSH-CAM gained 0.23 eV at +3, 0.19 eV at +2, 0.22 eV at +1, 0.07 eV at 0, 0.11 eV at −1, 0.52 eV at −2 and 0.04 eV at −3. With self-interaction taken out, the study in r²SCAN traps a hole 3.55 eV from the valence-band top, at a charge of −2. Methods can differ by half an eV or more on such a carrier, even on one structure.", "At a charge of −2 the defect can capture an electron from the conduction-band bottom, which frees 4.04 eV. The atoms then move, by 1.3 amu^½ Å in mass-weighted distance, and give 1.19 eV to phonons, so the emission peaks at 2.85 eV. Of that relaxation, 0.32 eV is the correction for the cell's size, mostly for the ions' polarisation beyond it. The motion and its forces are only those within the cell. By the forces that set off that motion, the phonons' mean energy is 105 meV, and so the Huang–Rhys factor is 11. That makes the band 0.83 eV wide at half its height in the cold, and 0.84 eV at 300 K. The two states' parabolas cross 1.7 eV up, which is the classical barrier to capture without light. Any error in DD-RSH-CAM's gap passes into these energies. Stiff modes rule the phonons' mean energy, so the Huang–Rhys factor is a lower bound. This hybrid's light, as it's calculated here, wasn't checked against measurement.", "In our tests on oxides of Zn, Cd or main-group metals, DD-RSH-CAM's gap was usually wider than the measured one, in nine of them by 0.7 eV on average. So this gap may be too wide, and levels may lie nearer one edge or both than is given.", "The search can miss holes that are trapped on separate anions, and the hybrid was given a further start for them only where its notes say so, on one choice of atoms. So a state with several holes may lie lower than any here, by some tenths of an eV or more, which would move or add levels on the valence band's side.", "A further hole began with its spin parallel to the others. ", "At a charge of +1 it has moved so far that it is really an interstitial beside a vacancy.", "This Li has no valence electron left to give once the defect's charge is −3, so at +1 the further holes are on the host's atoms."]}, "run_times": ["HSE06 single point, with a search for lower states, in our DFT code, 2 runs (80 atoms): 11 to 17 s each on one H200.", "HSE06 relaxation, with a search for lower states, in our DFT code, 7 runs (80 atoms): 10 to 31 s each on one H200.", "HSE06 band edges of the host in our DFT code (10 atoms): 11 s on 16 vCPUs (AMD EPYC).", "HSE06 relaxation of the host's own cell in our DFT code (10 atoms): 100 s on 8 vCPUs (Intel Xeon).", "HSE06 band edges of the host in our DFT code (10 atoms): 27 s on 8 vCPUs (Intel Xeon).", "HSE06 relaxation, with a search for lower states, in our DFT code, 2 runs (80 atoms): 220 to 534 s each on 8 vCPUs (AMD EPYC, Intel Xeon).", "DD-RSH-CAM single point, with a search for lower states, in our DFT code, 2 runs (80 atoms): 10 to 17 s each on one H200.", "DD-RSH-CAM relaxation, with a search for lower states, in our DFT code, 7 runs (80 atoms): 17 to 59 s each on one H200.", "DD-RSH-CAM band edges of the host in our DFT code (10 atoms): 16 s on 16 vCPUs (AMD EPYC).", "DD-RSH-CAM relaxation of the host's own cell in our DFT code (10 atoms): 52 s on 8 vCPUs (AMD EPYC).", "DD-RSH-CAM band edges of the host in our DFT code (10 atoms): 79 s on 8 vCPUs (Intel Xeon).", "DD-RSH-CAM relaxation, with a search for lower states, in our DFT code, 3 runs (80 atoms): 394 to 9,489 s each on 8 vCPUs (AMD EPYC, Intel Xeon).", "HSE06 single point of a reference in our DFT code, 2 runs (1 to 2 atoms): 10 to 11 s each on 8 vCPUs (AMD EPYC).", "r²SCAN single point, with a search for lower states, in our DFT code, 7 runs (80 atoms): 34 to 180 s each on 8 vCPUs (AMD EPYC, Intel Xeon).", "r²SCAN single point of a reference in our DFT code, 2 runs (1 to 2 atoms): 3 s each on 8 vCPUs (AMD EPYC).", "G₀W₀ of the host in our DFT code (10 atoms): 10 s on 16 vCPUs (AMD EPYC).", "G₀W₀ of a doped supercell in our DFT code, 2 runs (80 atoms): 37 to 86 s each on 16 vCPUs (Intel Xeon)."]}